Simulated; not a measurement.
{"formula": "MnNb4Te8", "space_group": "P6_3/mmc", "property": "electric field gradients and quadrupole couplings", "method": {"name": "r²SCAN+rVV10", "program": "dft", "known_error": "In our tests on 74 crystals, none a known magnet or with a U, 83 quadrupole couplings lay typically 10% from the measured ones, but small ones can be far off, and in four salts with nearly degenerate d orbitals Fe's Mössbauer splittings were mostly 1.6 to 3 times too large."}, "notes": ["The gradients are for atoms at rest. Vzz is the tensor's principal value of largest size. A coupling is the size of eQVzz/h, for the isotope's tabulated quadrupole moment Q (Stone, IAEA, INDC(NDS)-0833, 2021). A site's number counts its element's sites in the structure's order.", "Spin–orbit coupling is left out, which can move the gradients at and beside Te. In our tests it moved some heavy elements' by next to nothing, and Bi's in Bi₂Se₃ by over half.", "The gradients are those of the magnetic state, whose order, uneven filling of the orbitals or slight distortion can give a site a gradient or an asymmetry that the structure's symmetry forbids. Where it makes a site's atoms differ, the largest is given. An NQR line leaves out the hyperfine field of that order, which would split it.", "The remaining notes are on the crystal's structure and ground state.", "r²SCAN+rVV10 can give a metal moments that are too large, or that the real one lacks, and can choose the wrong order."], "caution": "Some of these results are doubtful; see the notes after them.", "structure": {"cell": {"a": 7.454, "c": 13.857}, "sites": [["Mn", "2a", 0, 0, 0], ["Nb", "2b", 0, 0, 0.25], ["Nb", "6h", 0.4853, 0.9706, 0.25], ["Te", "4f", "1/3", "2/3", 0.1093], ["Te", "12k", 0.1701, 0.3402, 0.6238]], "relaxed_in": "r²SCAN+rVV10", "starting_structure": "a guess, made by putting other elements into another crystal's structure, and relaxing or resizing it with learned potentials"}, "values": {"sites": {"Mn": {"Vzz_1e21_V_per_m2": -1.7, "asymmetry": 0.0, "isotope": "55Mn", "quadrupole_coupling_size_MHz": 13.6, "highest_NQR_line_MHz": 4.07}, "Nb1": {"Vzz_1e21_V_per_m2": -4.06, "asymmetry": 0.0, "Vzz_axis": "along c", "isotope": "93Nb", "quadrupole_coupling_size_MHz": 31.4, "highest_NQR_line_MHz": 5.24}, "Nb2": {"Vzz_1e21_V_per_m2": -5.65, "asymmetry": 0.6, "Vzz_axis": "along c", "isotope": "93Nb", "quadrupole_coupling_size_MHz": 43.7, "highest_NQR_line_MHz": 7.07}, "Te1": {"Vzz_1e21_V_per_m2": -4.41, "asymmetry": 0.0}, "Te2": {"Vzz_1e21_V_per_m2": -9.17, "asymmetry": 0.67}}}, "ground_state": {"method": "r²SCAN+rVV10", "program": "dft", "energy_above_hull_meV_per_atom": 0, "magnetic_order": "antiferromagnetic"}, "notes_on_the_results": {"notes": ["By Löwdin's projections, Nb1's d orbitals hold 4.40 electrons, and dxy + dx²−y² − (dxz + dyz)/2 − dz² is −0.04, with z along the axis of Vzz; Nb2's d orbitals hold 4.38 electrons, and dxy + dx²−y² − (dxz + dyz)/2 − dz² is −0.11, with z along the axis of Vzz. These counts move charge from anions to cations, so they compare only between sites with like neighbours, and to about 0.03 electron. A positive imbalance makes Vzz more positive, but uneven p orbitals, which aren't counted, often outweigh it.", "At Mn, Te1 and Te2, a coarser mesh of k-points may change the gradient by up to a quarter, or by 0.04 × 10²¹ V/m² where it is small."]}, "run_times": {"this_property": ["r²SCAN+rVV10 single point with electric field gradients, 2 runs (26 atoms, spin-polarised): 68 s (108 k-points) and 98 s (196 k-points) on 16 vCPUs (Intel Xeon).", "r²SCAN+rVV10 single point (26 atoms, 196 k-points, spin-polarised): 3.1 min on 16 vCPUs (Intel Xeon).", "Together these used 94 vCPU-minutes."]}}